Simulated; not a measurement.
{"formula": "Ni3S4", "space_group": "Fd-3m", "property": "relaxed structure and ground state", "method": {"name": "PBEsol", "program": "dft", "in_general": "The crystal is relaxed with density functional theory in a plane-wave PAW code, using PBEsol, a GGA functional, with spin. DFT starts from a learned potential's guess (PET-MAD or PET-OMat) where that lies near the starting structure, and from the starting structure too where the guess goes far. A few collinear magnetic orders are tried wherever a moment survives, and the relaxation keeps the starting symmetry unless such an order lowers it. All this is at 0 K, for perfectly ordered crystals, without zero-point energy, spin–orbit coupling, a Hubbard U or long-range dispersion forces."}, "values": {"volume_Å3_per_atom": 14.39, "density_g_per_cm3": 5.02, "formation_energy_eV_per_atom": -0.479, "band_gap_eV": 0.0, "magnetic_order": "none"}, "structure": {"origin_choice": 2, "cell": {"a": 9.307}, "sites": [["Ni", "8a", 0.125, 0.125, 0.125], ["Ni", "16d", 0.5, 0.5, 0.5], ["S", "32e", 0.2585, 0.2585, 0.2585]], "relaxed_in": "PBEsol", "starting_structure": "a measured one from the Crystallography Open Database", "before_relaxation": {"space_group": "Fd-3m", "origin_choice": 2, "cell": {"a": 9.457}, "sites": [["Ni", "8a", 0.125, 0.125, 0.125], ["Ni", "16d", 0.5, 0.5, 0.5], ["S", "32e", 0.26, 0.26, 0.26]]}}, "measured": ["Measured at an unlisted temperature: a = 9.457 Å (Arkiv for Mineralogi och Geologi 24, 1, 1947; COD 9009863). Cells that old were often given in kX units, and so may be 0.2% too short. The relaxed volume is 4.7% smaller. In the measured cell, the relaxed fractional coordinates put every atom within 0.03 Å of its measured place."], "notes_on_the_results": {"notes": ["Relaxed Ni₃S₄: space group Fd-3m, 14 atoms in the primitive cell, 14.39 Å³ per atom, 5.02 g/cm³", "Neighbours: Ni1 has 4 S at 2.15 Å [NiS₄ tetrahedron]. Ni2 has 6 S at 2.25 Å [NiS₆ octahedron, angles 86 to 94°]. S has 4 Ni (1 at 2.15 and 3 at 2.25 Å). The shortest Ni–Ni distance is 3.29 Å.", "Formation energy: −0.479 eV per atom, from ferromagnetic fcc Ni (space group Fm-3m) and orthorhombic S₈ (space group Fddd).", "Magnetism: no moments. No lower state came from starting with parallel or opposed spins.", "Band gap (PBEsol): none, so it is a metal. The density of states at the Fermi level, averaged over about 0.1 eV, is 0.64 per eV per atom."]}, "run_times": {"this_calculation": ["PBEsol single point, 11 runs (14 atoms): from 5 s (4×4×4 k-mesh, spin-polarised) to 20 s (6×6×6 k-mesh, spin-polarised, light settings) on 4 vCPUs (AMD EPYC), summing to 1.8 min.", "PBEsol single point, 3 runs (28 atoms, 108 k-points, spin-polarised, light settings): 19 to 33 s each on 16 vCPUs (AMD EPYC), summing to 82 s.", "PBEsol relaxation (14 atoms, 6×6×6 k-mesh, 5 steps): 6 s on 4 vCPUs (AMD EPYC).", "PBEsol single point with band energies (14 atoms, 6×6×6 k-mesh, bands at 45 k-points): 8 s on 4 vCPUs (AMD EPYC).", "Together these used 30 vCPU-minutes."]}}